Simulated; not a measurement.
{"formula": "Pd3PtCu", "space_group": "P2_1/m", "property": "relaxed structure and formation energy", "method": {"name": "r²SCAN", "program": "dft", "known_error": "On alloys and other crystals with few anions or none in our tests, it missed measured formation enthalpies by 0.05 eV per atom and volumes by 1.5% on average. Its competing phases and elements may have used any of our builds. Put on one zero, their energies agreed within 0.13 meV per atom in nine of ten, but about one magnetic run in fifty ended in another state."}, "notes": ["A learned potential took the relaxation's first steps, and DFT finished it. No distortion of lower symmetry was looked for, except any that an order of spins or orbitals brings, so the crystal may be unstable against one.", "The values with spin–orbit coupling rest on a further run, with no atom moved and the spins started along c. All the others leave it out.", "The hull is built from a list of measured and predicted phases of these elements, in the same method. Most of those were relaxed by a learned potential and then loosely by DFT, which in a few left the potential's cell as it was.", "In our tests the cohesive energies of 22 transition metals missed by 0.4 eV per atom on average, and a compound carries its elements' errors in proportion.", "The states at the Fermi level are averaged over about 0.1 eV.", "A label such as Pd1 counts that element's sites, in the structure's order.", "The formation energy is relative to fcc Pd (ferromagnetic in r²SCAN, unlike the real metal; the moments lower that metal by about 10 meV per Pd atom), fcc Pt and fcc Cu.", "Our list of phases has no other structure of this formula, so none was compared.", "The magnetic orders were compared without spin–orbit coupling, which is strong on Pt, and can change which is lowest."], "caution": "Some of these results are doubtful; see the notes after them.", "values": {"formation_energy_eV_per_atom": -0.029, "energy_above_hull_meV_per_atom": 53, "cohesive_energy_eV_per_atom": 4.4, "band_gap_eV": 0.0, "states_at_fermi_level_per_eV_per_atom": 1.06, "unenhanced_sommerfeld_coefficient_mJ_per_K2_per_mol_of_atoms": 2.5, "density_g_per_cm3": 13.27, "volume_Å3_per_atom": 14.46, "magnetic_order": "ferromagnetic", "kind_of_order_is_decided_in_this_method": true, "net_moment_μB_per_formula_unit": 1.34, "formation_energy_with_spin_orbit_eV_per_atom": -0.031, "band_gap_with_spin_orbit_eV": 0.0, "states_at_fermi_level_with_spin_orbit_per_eV_per_atom": 1.22, "dimensions_of_bonding": 3, "is_polar": false, "nearest_neighbours_Å": {"Pd–Pt": 2.66, "Pd–Cu": 2.69, "Pd–Pd": 2.69}, "neighbours": {"Pd1": "4 Pt (1 at 2.70, 2 at 2.76 and 1 at 2.77 Å), 5 Pd (1 at 2.71, 3 at 2.75 and 1 at 2.76 Å) and 3 Cu (1 at 2.72 and 2 at 2.75 Å) [anticuboctahedron]", "Pd2": "6 Pd at 2.69 to 2.76 Å, 3 Cu (1 at 2.70 and 2 at 2.74 Å) and 3 Pt (2 at 2.74 and 1 at 2.77 Å) [anticuboctahedron]", "Pd3": "1 Pt at 2.66 Å, 4 Cu (1 at 2.69, 1 at 2.73 and 2 at 2.75 Å) and 7 Pd at 2.69 to 2.76 Å [anticuboctahedron]", "Pt": "8 Pd at 2.66 to 2.77 Å, 2 Cu at 2.71 Å and 2 Pt at 2.77 Å [anticuboctahedron]", "Cu": "10 Pd at 2.69 to 2.75 Å and 2 Pt at 2.71 Å [anticuboctahedron]"}, "shortest_distances_of_other_pairs_Å": {"Cu–Cu": 3.87}, "lowest_mixture_of_other_formulas": [{"formula": "Pd2PtCu", "space_group": "Cmmm", "share_of_atoms": 0.6, "formation_energy_eV_per_atom": -0.102, "structure_is_from": "Alexandria"}, {"formula": "Pd6PtCu", "space_group": "Fm-3m", "share_of_atoms": 0.4, "formation_energy_eV_per_atom": -0.051, "structure_is_from": "OQMD"}], "energy_above_that_mixture_meV_per_atom": 53}, "structure": {"cell": {"a": 4.717, "b": 4.513, "c": 7.193, "beta": 109.2}, "sites": [["Pd", "2e", 0.0365, 0.25, 0.4014], ["Pd", "2e", 0.4414, 0.25, 0.1978], ["Pd", "2e", 0.8318, 0.25, 0.9965], ["Pt", "2e", 0.6304, 0.25, 0.6052], ["Cu", "2e", 0.2293, 0.25, 0.8011]], "relaxed_in": "r²SCAN", "before_relaxation": {"source": "a calculated one from the Alexandria database", "space_group": "P2_1/m", "cell": {"a": 4.777, "b": 4.556, "c": 7.259, "beta": 109}, "sites": [["Pd", "2e", 0.0359, 0.25, 0.4006], ["Pd", "2e", 0.4398, 0.25, 0.1969], ["Pd", "2e", 0.8322, 0.25, 0.9954], ["Pt", "2e", 0.6299, 0.25, 0.6036], ["Cu", "2e", 0.2295, 0.25, 0.7998]]}}, "notes_on_the_results": {"notes": ["DFT often gives a metal weak moments that the real one lacks, so this one's may not be real.", "Spin–orbit coupling's change in the states at the Fermi level is so large that it may come from a sharp peak in the density of states, and is then unreliable."]}, "run_times": {"relaxation_and_ground_state": ["The learned potential PET-MAD, first guess at the structure, which DFT may not use (10 atoms): 12 s on 4 vCPUs (AMD EPYC).", "r²SCAN single point, 2 runs (10 atoms): 11 s (216 k-points, light settings) and 18 s (72 k-points, spin-polarised) on 4 vCPUs (AMD EPYC).", "r²SCAN single point, 18 runs (spin-polarised): from 9 s (10 atoms, 240 k-points, light settings) to 39 s (20 atoms, 324 k-points) on 16 vCPUs, summing to 5.5 min.", "r²SCAN relaxation, 2 runs (spin-polarised, 4 steps): 24 s (10 atoms, 270 k-points) and 63 s (20 atoms, 324 k-points) on 16 vCPUs (AMD EPYC).", "r²SCAN single point, 28 runs (spin-polarised, light settings): from 42 s to 2.6 min (both of those: 20 atoms, 120 k-points) on 16 vCPUs (AMD EPYC), summing to 37 min.", "r²SCAN single point with band energies (10 atoms, 648 k-points, bands at 415 k-points, spin-polarised): 43 s on 16 vCPUs (AMD EPYC).", "r²SCAN single point with density of states (10 atoms, 150 k-points, 1,200-point k-mesh for the density of states, spin-polarised): 29 s on 16 vCPUs (AMD EPYC).", "r²SCAN+SOC single point with density of states (10 atoms, 150 k-points, 1,200-point k-mesh for the density of states): 48 s on 16 vCPUs (AMD EPYC).", "Together these used 12 vCPU-hours."]}}